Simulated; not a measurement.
{"formula": "Rh2Sn3", "space_group": "P6_3/mmc", "property": "Bader charges", "method": {"name": "r²SCAN, with Bader's analysis of the density", "program": "our DFT code", "known_error": "In our tests on over 100 crystals, our DFT code's and VASP's mean charges of an element differed by 0.01 e in the median, and by about 0.3 e at most, in perchlorates, where our DFT code's match a calculation with all the electrons."}, "notes": ["A Bader charge is not an oxidation state: in a salt it's usually smaller, and in an alloy it also counts how the atoms share the space.", "Our own script averages the atoms' charges, and gives any maximum of the density on a bond between two like atoms of a non-metal or metalloid to those atoms.", "Electrons between the atoms, as in an electride, count as an atom's unless the density has a maximum there.", "The values leave out spin–orbit coupling."], "structure": {"cell": {"a": 4.186, "c": 13.456}, "sites": [["Rh", "4f", "1/3", "2/3", 0.1457], ["Sn", "2b", 0, 0, 0.25], ["Sn", "4f", "1/3", "2/3", 0.5665]], "relaxed_in": "r²SCAN", "starting_structure": "a calculated one from the Alexandria database"}, "values": {"mean_charges_e": {"Rh": -0.83, "Sn": 0.56}, "mean_basin_volumes_Å3": {"Rh": 20.3, "Sn": 20.5}}, "ground_state": {"method": "r²SCAN", "program": "our DFT code", "energy_above_hull_meV_per_atom": 44, "magnetic_order": "none"}, "run_times": {"this_property": ["Our DFT code, r²SCAN single point with Bader charges (10 atoms, 576 k-points): 26 s on 4 vCPUs (AMD EPYC)."]}}